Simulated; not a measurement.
{"formula": "Rb4U3PuSe8", "space_group": "R-3m", "property": "relaxed structure and formation energy", "method": {"name": "r²SCAN+rVV10", "program": "dft", "known_error": "On compounds of Pa to Cm in our tests, with or without rVV10, it missed over 50 measured formation enthalpies by 0.07 to 0.08 eV per atom and 147 volumes by 2.2% on average."}, "notes": ["A learned potential took the relaxation's first steps, and DFT finished it. No distortion of lower symmetry was looked for, except any that an order of spins or orbitals brings, so the crystal may be unstable against one.", "The values with spin–orbit coupling rest on a further run, with no atom moved and the spins started along c. All the others leave it out. With Pa to Cm we haven't tested the coupling's effect on the formation energy against measurement, and it can differ much between functionals and between programs.", "The hull is built from a list of measured and predicted phases of these elements, in the same method. Most of those were relaxed by a learned potential and then loosely by DFT, which in a few left the potential's cell as it was.", "In our tests the cohesive energies of Th to Cm missed by up to 1 eV per atom.", "The density takes Pu's mass number as 244.", "A label such as Rb1 counts that element's sites, in the structure's order.", "The formation energy is relative to bcc Rb, α-U, distorted δ-Pu (not its usual form, antiferromagnetic in r²SCAN+rVV10, unlike the real metal) and trigonal Se.", "Our list of phases has no other structure of this formula, so none was compared.", "A partly filled 5f shell has several states in r²SCAN, and a calculation can end in one that is up to 0.1 eV per atom above the lowest, with another gap and another ranking of the magnetic orders.", "The moments on uranium and plutonium are the spins alone, without the orbital moment, which opposes the spin and is usually as large or larger. The real moments on uranium and plutonium, and their order, may be quite different, or they may vanish. With five 5f electrons plutonium's real moment is about 1 μB at most, and with six it is zero, so a larger spin here doesn't mean a larger real moment.", "Uranium and plutonium have no stable isotopes, so this crystal is radioactive.", "r²SCAN+rVV10 can give a metal moments that are too large, or that the real one lacks, and can choose the wrong order."], "caution": "Some of these results are doubtful; see the notes after them.", "values": {"formation_energy_eV_per_atom": -1.676, "energy_above_hull_meV_per_atom": 0, "cohesive_energy_eV_per_atom": 4.59, "band_gap_eV": 0.0, "states_at_fermi_level_per_eV_per_atom": 0.19, "unenhanced_sommerfeld_coefficient_mJ_per_K2_per_mol_of_atoms": 0.45, "density_g_per_cm3": 6.28, "volume_Å3_per_atom": 31.9, "magnetic_order": "ferromagnetic", "kind_of_order_is_decided_in_this_method": false, "net_moment_μB_per_formula_unit": 14.0, "formation_energy_with_spin_orbit_eV_per_atom": -1.651, "band_gap_with_spin_orbit_eV": 0.0, "states_at_fermi_level_with_spin_orbit_per_eV_per_atom": 0.36, "dimensions_of_bonding": 3, "is_polar": false, "nearest_neighbours_Å": {"U–Se": 2.95, "Pu–Se": 2.97, "Rb–Se": 3.42}, "neighbours": {"Rb1": "6 Se at 3.42 Å [RbSe₆ octahedron, angles 78 to 102°]", "Rb2": "6 Se (2 at 3.43 and 4 at 3.44 Å) [RbSe₆ octahedron, angles 78 to 102°]", "U": "6 Se (4 at 2.95 and 2 at 2.96 Å) [USe₆ octahedron, angles 86 to 94°]", "Pu": "6 Se at 2.97 Å [PuSe₆ octahedron, angles 86 to 94°]", "Se1": "3 U at 2.96 Å and 3 Rb at 3.43 Å", "Se2": "2 U at 2.95 Å, 1 Pu at 2.97 Å and 3 Rb (1 at 3.42 and 2 at 3.44 Å)"}, "lowest_mixture_of_other_formulas": [{"formula": "RbUSe2", "space_group": "R-3m", "share_of_atoms": 0.75, "formation_energy_eV_per_atom": -1.616, "structure_is_from": "Alexandria"}, {"formula": "RbPuSe2", "space_group": "R-3m", "share_of_atoms": 0.25, "formation_energy_eV_per_atom": -1.82, "structure_is_by_analogy": true}], "energy_above_that_mixture_meV_per_atom": -9}, "structure": {"cell": {"a": 8.634, "c": 23.721}, "sites": [["Rb", "3a", 0, 0, 0], ["Rb", "9e", 0.5, 0, 0], ["U", "9d", 0.5, 0, 0.5], ["Pu", "3b", 0, 0, 0.5], ["Se", "6c", 0, 0, 0.2342], ["Se", "18h", 0.1659, 0.8341, 0.0994]], "relaxed_in": "r²SCAN+rVV10", "before_relaxation": {"source": "a calculated one from the Alexandria database", "space_group": "R-3m", "cell": {"a": 8.538, "c": 24.119}, "sites": [["Rb", "3a", 0, 0, 0], ["Rb", "9e", 0.5, 0, 0], ["U", "9d", 0.5, 0, 0.5], ["Pu", "3b", 0, 0, 0.5], ["Se", "6c", 0, 0, 0.2326], ["Se", "18h", 0.1644, 0.8356, 0.1009]]}}, "notes_on_the_results": {"notes": ["The states at the Fermi level are averaged over about 0.1 eV. Its bands overlap so little that this average may be what gives it most of them, so they and the Sommerfeld coefficient are only rough.", "Opposed spins lay about as low or lower in the rougher runs, and that order may not have been relaxed in the structure by which parallel spins then gained, so the kind of order isn't decided.", "Through its 6 Se, U shares edges with 4 U and 2 Pu. Through its 6 Se, Pu shares edges with 6 U. That count leaves out Rb.", "It has no gap, as the valence and conduction bands overlap, by at least 0.05 eV. r²SCAN puts the filled 5f levels of uranium and plutonium too high and the empty ones too low, which can close a gap, and then makes its magnetic order unreliable.", "With spin–orbit coupling it has no gap, as the valence and conduction bands, of both spins together, overlap by at least 0.19 eV. Without it there is none, as they overlap by at least 0.05 eV. The two overlaps come from different k-points, so a change in them needn't all be the coupling's.", "Its bands, in r²SCAN+rVV10, touch or overlap only slightly, and that functional can close a real gap."]}, "run_times": {"relaxation_and_ground_state": ["The learned potential PET-OMat, first guess at the structure, which DFT may not use (16 atoms): 11 s on 4 vCPUs (AMD EPYC).", "r²SCAN+rVV10 single point, 2 runs (16 atoms, spin-polarised): 3.2 min (3×3×3 k-mesh, light settings) and 6.0 min (25 k-points) on 4 vCPUs (Intel Xeon).", "r²SCAN+rVV10 single point, 21 runs (spin-polarised): from 43 s (16 atoms, 72 k-points, light settings) to 84 min (32 atoms, 32 k-points, light settings) on 16 vCPUs, summing to 3.4 h.", "r²SCAN+rVV10 single point, 2 runs (spin-polarised): 28 min (32 atoms, 32 k-points, light settings) and 58 min (16 atoms, 448 k-points) on 32 vCPUs (Intel Xeon).", "r²SCAN+rVV10 relaxation, with its SCF unconverged, 8 runs (16 atoms, spin-polarised): from 5.5 min (84 k-points) to 31 min (448 k-points) on 16 vCPUs (Intel Xeon), summing to 1.9 h.", "r²SCAN+rVV10 relaxation (16 atoms, 108 k-points, spin-polarised, 5 steps): 25 min on 16 vCPUs (Intel Xeon).", "r²SCAN+rVV10 relaxation, 7 runs (16 atoms, spin-polarised): from 21 min (108 k-points, 4 steps) to 2.6 h (448 k-points, 4 steps) on 32 vCPUs, summing to 7.3 h.", "r²SCAN+rVV10 single point, with its SCF unconverged (32 atoms, 32 k-points, spin-polarised, light settings): 11 min on 16 vCPUs (Intel Xeon).", "r²SCAN+rVV10 single point with band energies, with its SCF unconverged, 6 runs (16 atoms, 420 k-points, spin-polarised): from 13 min (bands at 145 k-points) to 36 min (bands at 54 k-points) on 16 vCPUs (Intel Xeon), summing to 2.3 h.", "r²SCAN+rVV10 single point with band energies, 3 runs (16 atoms, 420 k-points, spin-polarised): from 42 min (bands at 145 k-points) to 54 min (bands at 54 k-points) on 32 vCPUs (Intel Xeon), summing to 2.4 h.", "r²SCAN+rVV10 single point with density of states (16 atoms, 36 k-points, 288-point k-mesh for the density of states, spin-polarised): 12 min on 16 vCPUs (Intel Xeon).", "r²SCAN+rVV10+SOC single point with density of states, with its SCF unconverged (16 atoms, 36 k-points, 288-point k-mesh for the density of states): 4.3 h on 16 vCPUs (Intel Xeon).", "r²SCAN+rVV10+SOC single point with density of states, with its SCF unconverged (16 atoms, 36 k-points, 288-point k-mesh for the density of states): 4.1 h on 32 vCPUs (Intel Xeon).", "r²SCAN+rVV10+SOC single point with density of states (16 atoms, 36 k-points, 288-point k-mesh for the density of states): 4.1 h on 16 vCPUs (Intel Xeon).", "r²SCAN+rVV10+SOC single point with band energies, with its SCF unconverged (16 atoms, 36 k-points, bands at 15 k-points): 3.6 h on 16 vCPUs (Intel Xeon).", "r²SCAN+rVV10+SOC single point with band energies (16 atoms, 36 k-points, bands at 15 k-points): 3.3 h on 16 vCPUs (Intel Xeon).", "Together these used 866 vCPU-hours."]}}